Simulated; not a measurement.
{"what": "the N 1s and Si 2p XPS lines at a defect", "defect": "a dangling bond on N, backed by two Si", "place": "3.3 Å into the amorphous Si₃N₄ from interface 1, the metal face, (0001), of Al₀.₂₅Ga₀.₇₅N under Si₃N₄", "stack": "Si₃N₄ on the polar faces of Al₀.₂₅Ga₀.₇₅N", "series": ["XPS lines: the dangling bonds of one stack, in a stack of Si₃N₄ on the polar faces of Al₀.₂₅Ga₀.₇₅N", "XPS lines: the dangling bond left at site 170 in a stack of Si₃N₄ on the polar faces of Al₀.₂₅Ga₀.₇₅N, and in stacks of the same bonding, by the channel's share of Al"], "model": "The clean cell has 292 atoms and is 11.5 × 11.5 Å in the plane. It repeats 12 Å of Al₀.₂₅Ga₀.₇₅N and 11 Å of amorphous Si₃N₄, with no vacuum. In the plane the Al₀.₂₅Ga₀.₇₅N has r²SCAN's lattice constant of GaN (a = 3.184 Å). About a quarter of each plane's cations are Al, at random, but its band edges are an ordered alloy's. The film is one small network of about 3.0 g/cm³, which stands in for the glass. 10% of its atoms are H, which its band edges and permittivity leave out. Interface 1 has ten Ga–N and three Al–N bonds to the film. Interface 2 has seven N–Si bonds to the film, with three threefold N atoms left unbonded to it. Both faces' bonding was chosen by counting electrons, to fill every bond and to offset the crystal's polarisation. In r²SCAN the highest filled level, which lies mostly on N in the film, is 0.5 eV over the channel's valence edge. The cell has one twofold N atom, five fourfold N atoms and one fivefold Si atom. The cell has the bonds of a model of Si₃N₄ on the polar faces of GaN. That is one of 48 networks that were annealed by switching bonds under a model of springs, with 21 H atoms on chosen sorts of site. The learned potential PET-MAD relaxed the lowest, and r²SCAN chose among eight for a low energy, a clean gap, a small field in the channel and a usual density. The cell was aged until 47 anneals and pushes with PET-MAD proposed nothing that r²SCAN put 0.01 eV lower. r²SCAN then relaxed its atoms and its period. A real interface has many local structures, and this is only one.", "method": "XPS binding energies by ΔSCF in VASP 6.6.1, with plane waves to 420 eV and PAW potentials, in the screened hybrid HSE06, the meta-GGA r²SCAN and the GGA PBEsol, each self-consistent. A binding energy is the total energy with one core electron taken from one atom, less the ground state's, with the atoms held. The valence electrons relax about the hole. The hole is spherical and has no spin, and the other core electrons are frozen, so there are no multiplets, spin–orbit splittings, satellites or widths. The structures were relaxed beforehand in our DFT code's HSE06. The runs have the one k-point (¼, ¼, ¼). The electron leaves the cell, and the hole's periodic images are removed by this study's own solution of Komsa and Pasquarello's model, with the layers' calculated optical permittivities. That leaves a lone hole at its nearest interface, with the thick layer on each side going on for ever, and with any layer of under 8.5 Å between them as it is. No layer has free carriers. The defect has the lowest form that a search found near its site, from starts that were built by rule or proposed by learned potentials. It's named as it was built, and its bonds show what it became. Only a few of the added and near atoms have a hole. Most near ones were picked for a bond to an added atom or for the largest change of their potential in our DFT code, so they aren't typical. Each charge has the spin that a search for lower electronic states found in our DFT code, and keeps it with the hole. Of the charges that stayed at the defect, those given are up to three that HSE06 has lowest as the Fermi level crosses the gap of Al₀.₂₅Ga₀.₇₅N, with the one at its top, and the neutral one of a bare O vacancy. None under −4 was tried, and those over +4 only for some impurities and added protons. The defect's own images are removed by that model too, with static permittivities, and its cell is lined up with the clean stack at the far atoms. The PAW files are Al_GW, Ga_d, H, N and Si_GW. VASP's warning from BRMIX comes once, as a charged cell's run starts from neutral atoms' densities, and is harmless there. Where mixing didn't settle, a run went on by direct minimisation, and any error from FEXCP is that first try's.", "known_errors": "Against measurements, this study's HSE06 values (r²SCAN's at metals) were off on average by 0.32 eV (28.4%) in 55 shifts of atoms at interfaces or defects (with the right sign in 50 of the 51 of 0.3 eV or more), 0.33 eV (12.1%) in 16 shifts between layers (with the right sign in 16 of the 16 of 0.3 eV or more) and 0.42 eV (42% of a typical shift of 1 eV) in 38 lines counted from another element's or from a metal's Fermi level. Our marks are 25% with nine right signs in ten for each of the first two groups, and 0.5 eV for the third. By those, the first misses. Without GeO₂'s values, whose miss led us to change Ge's PAW file, the first group was 0.29 eV (26.6%) off, and the first misses. 49 more measured values have no calculated one. A measured peak's assignment to a bonding is itself often inferred, and some were measured on another shell, as Ga's and Ge's 3d. Of the shifts in the first two groups, Si's 36 were 0.20 eV (10.8%) off. As a test of the frozen core, HSE06's shifts between gas molecules were set against all-electron ΔSCF in PySCF: N 1s was, on average over 5 shifts, 0.07 eV (2%) off; Si 2p was, on average over 5 shifts, 0.26 eV (12%) too large. In r²SCAN, a cell of twice the area moved six shifts in three clean stacks by up to 0.04 eV (4% of a shift of 1 eV), and a 4 × 4 mesh of k-points by up to 0.01. A shift between two layers includes this model's interface dipole. Its error can only be judged from the band offsets, which have the functional's own error too. In our DFT code's HSE06 its barrier for holes from Al₀.₂₅Ga₀.₇₅N into amorphous Si₃N₄, at its (0001) face, is 0.83 eV (19% of the latter layer's calculated gap) under one laboratory's measurement. Over this study's defects the size checks average 0.02, 0.03 and 0.07 eV at charges 0, ±1 and ±2 (about 9, 3 and 6% of the initial-state changes), though far-reaching forms have none. At ±3 and ±4, where few have one, the correction for the defect's images averages 0.4 eV (25%). No higher charge has one, so those are the least sure. ", "notes": ["With the defect in charge −1, the defect has rebonded, and left the site at which it was built.", "An unpaired electron splits the lines of the atoms that it lies on, and the values are of the mean.", "No value is given where it wasn't run, as r²SCAN's hole had drawn electrons into an empty level. That is so in HSE06 for N169 in charge 0.", "No value is given where the hole pulls an empty level under the filled ones, and draws electrons into it, which sudden photoemission need not do. That is so in r²SCAN and PBEsol for N169 in charge 0, and in PBEsol for Si231 in charge 0 and N264 in charge 0."], "conventions": "A shift is positive where the binding energy is higher, and counts from a layer's mean line in the clean stack: N 1s from that of the Al₀.₂₅Ga₀.₇₅N and Si 2p from that of the amorphous Si₃N₄. A mean line is that of the layer's regular inner atoms, with their mean initial state and the mean screening of up to three of them. A shift's initial-state part is that of the core's Kohn–Sham level in the ground state, and its final-state part is the rest, which comes from how the hole is screened. Each binding energy is calculated as a difference from the same line in a gas, and put on an absolute scale by the measured N 1s at 405.56 eV in NH₃ (as given in Huang, J. Chem. Theory Comput., 20, 7990, 2024) and Si 2p at 107.3 eV in SiH₄ (as given in Ozaki, arXiv:1607.05544, 2016). A shift uses no measured value. The valence edge of Al₀.₂₅Ga₀.₇₅N is its bulk's, at the layer's middle in the clean stack, in each functional's own bands, and a crystal's includes spin–orbit coupling. Its distance from this cell's last filled level is our DFT code's, with r²SCAN's for PBEsol. A measurement from the Fermi level is higher by that level's height over the edge. An IAO charge is an atom's charge in our DFT code's intrinsic atomic orbitals, in HSE06, without the hole. Atoms keep their numbers in the clean stack. A depth counts from the plane that divides two layers, which an interface's own atoms can lie on either side of. Interface 1 is the metal face, (0001), of Al₀.₂₅Ga₀.₇₅N under Si₃N₄. Interface 2 is the N face, (000-1), of Al₀.₂₅Ga₀.₇₅N under Si₃N₄. Added atoms follow the last. A change is an atom's binding energy with the defect, less its own in the clean stack. Places in Å count from the defect's centre, with z across the layers. A size check is what a cell of twice the area, relaxed again, would add to a line's initial-state part, going by the potential at that atom in our DFT code's HSE06. The values don't include it.", "mean_lines_of_the_clean_stack": [{"line": "N 1s", "layer": "Al₀.₂₅Ga₀.₇₅N", "inner_atoms": 45, "of_which_a_hole_counts_in_the_mean": 1, "shift_eV": "the zero", "N 1s binding energy from the valence edge of Al₀.₂₅Ga₀.₇₅N, eV": {"HSE06": 395.01, "r²SCAN": 395.48, "PBEsol": 395.91}, "standard_deviation_of_their_initial_state_shifts_in_PBEsol_eV": 0.23, "slope_of_the_layer's_initial_state_shifts_along_z_in_PBEsol_eV_per_nm": -0.14, "part of the line that is screening by the other layers, in the continuum model, eV": 0.01}, {"line": "Si 2p", "layer": "amorphous Si₃N₄", "inner_atoms": 28, "of_which_a_hole_counts_in_the_mean": 3, "shift_eV": "the zero", "Si 2p binding energy from the valence edge of Al₀.₂₅Ga₀.₇₅N, eV": {"HSE06": 99.85, "r²SCAN": 100.35, "PBEsol": 100.45}, "standard_deviation_of_their_initial_state_shifts_in_PBEsol_eV": 0.46, "slope_of_the_layer's_initial_state_shifts_along_z_in_PBEsol_eV_per_nm": 0.28, "part of the line that is screening by the other layers, in the continuum model, eV": -0.02}, {"line": "N 1s", "layer": "amorphous Si₃N₄", "inner_atoms": 38, "of_which_a_hole_counts_in_the_mean": 3, "shift_eV": {"HSE06": 0.16, "r²SCAN": 0.19, "PBEsol": 0.14}, "N 1s binding energy from the valence edge of Al₀.₂₅Ga₀.₇₅N, eV": {"HSE06": 395.16, "r²SCAN": 395.67, "PBEsol": 396.05}, "standard_deviation_of_their_initial_state_shifts_in_PBEsol_eV": 0.32, "slope_of_the_layer's_initial_state_shifts_along_z_in_PBEsol_eV_per_nm": 0.28, "part of the line that is screening by the other layers, in the continuum model, eV": -0.02}], "the_same_atoms_in_the_clean_stack": [{"atom": "N169", "place": "3.3 Å into the amorphous Si₃N₄ from interface 1", "bonds_angstrom": {"H170": 1.01, "Si208": 1.686, "Si199": 1.707}, "bond_angles_degrees": [110, 112, 118], "iao_charge": -1.04, "N 1s shift, eV": {"HSE06": 0.27, "r²SCAN": 0.34, "PBEsol": 0.2}, "parts_of_PBEsol's_shift_eV": {"initial_state": -0.84, "final_state": 1.04}}, {"atom": "Si231", "place": "2.2 Å into the amorphous Si₃N₄ from interface 1", "bonds_angstrom": {"N266": 1.702, "N278": 1.717, "N280": 1.743, "N155": 1.89}, "iao_charge": 1.49, "Si 2p shift, eV": {"HSE06": 0.16, "r²SCAN": 0.15, "PBEsol": 0.14}, "parts_of_PBEsol's_shift_eV": {"initial_state": 0.15, "final_state": -0.01}}, {"atom": "N264", "place": "5.1 Å into the amorphous Si₃N₄ from interface 1", "bonds_angstrom": {"Si199": 1.689, "Si210": 1.784, "Si206": 1.84}, "bond_angles_degrees": [107, 117, 129], "iao_charge": -1.09, "N 1s shift, eV": {"HSE06": 0.15, "r²SCAN": 0.18, "PBEsol": 0.11}, "parts_of_PBEsol's_shift_eV": {"initial_state": -0.44, "final_state": 0.55}}], "with_the_defect": [{"charge": "+1", "net_spin_moment_mu_B": 0, "Fermi levels at which our DFT code's HSE06 has it lowest of the charges that stayed at the defect, in eV over the valence edge of Al₀.₂₅Ga₀.₇₅N where that layer comes nearest, in a gap of 3.72 eV": [0.0, 0.28], "place": "3.5 Å into the amorphous Si₃N₄ from interface 1", "new_bonds_angstrom": {"N169–N264": 1.61}, "atoms_with_a_hole": [{"atom": "N169", "which": "0.0 Å from the defect's centre", "place": "3.5 Å into the amorphous Si₃N₄ from interface 1", "bonds_angstrom": {"N264": 1.606, "Si199": 1.687, "Si208": 1.778}, "bond_angles_degrees": [64, 100, 142], "iao_charge": -0.79, "N 1s shift, eV": {"HSE06": 1.59, "r²SCAN": 1.5, "PBEsol": 1.33}, "parts_of_PBEsol's_shift_eV": {"initial_state": 1.14, "final_state": 0.19}, "change_eV": {"HSE06": 1.33, "r²SCAN": 1.15, "PBEsol": 1.13}, "parts_of_PBEsol's_change_eV": {"initial_state": 1.98, "final_state": -0.85}, "size_check_eV": 0.03}, {"atom": "Si231", "which": "3.1 Å from the defect's centre", "place": "2.2 Å into the amorphous Si₃N₄ from interface 1", "bonds_angstrom": {"N278": 1.702, "N266": 1.703, "N280": 1.748, "N155": 1.866}, "iao_charge": 1.48, "Si 2p shift, eV": {"HSE06": 0.58, "r²SCAN": 0.55, "PBEsol": 0.51}, "parts_of_PBEsol's_shift_eV": {"initial_state": 0.54, "final_state": -0.03}, "change_eV": {"HSE06": 0.42, "r²SCAN": 0.4, "PBEsol": 0.37}, "parts_of_PBEsol's_change_eV": {"initial_state": 0.39, "final_state": -0.02}, "size_check_eV": 0.04}, {"atom": "N264", "which": "1.6 Å from the defect's centre", "place": "4.7 Å into the amorphous Si₃N₄ from interface 1", "bonds_angstrom": {"N169": 1.606, "Si199": 1.737, "Si210": 1.983, "Si206": 1.994}, "iao_charge": -0.65, "N 1s shift, eV": {"HSE06": 3.02, "r²SCAN": 2.91, "PBEsol": 2.72}, "parts_of_PBEsol's_shift_eV": {"initial_state": 2.71, "final_state": 0.01}, "change_eV": {"HSE06": 2.87, "r²SCAN": 2.73, "PBEsol": 2.61}, "parts_of_PBEsol's_change_eV": {"initial_state": 3.15, "final_state": -0.54}, "size_check_eV": 0.03}], "near_atoms_angstrom": {"N169": [0.0, 0.0, 0.0], "N264": [1.1, 0.09, 1.17], "Si199": [1.25, -1.14, -0.06], "Si208": [-0.21, 0.3, -1.74], "N266": [-0.5, -1.33, -2.33], "N280": [0.61, -2.67, -0.13], "N151": [1.37, 0.89, -2.36], "H152": [2.08, 0.26, -2.0], "N287": [-0.16, 2.12, 2.03], "Si210": [0.34, -0.46, 2.92], "N243": [-1.35, 1.42, -2.25], "N185": [2.64, -1.11, -0.98], "N275": [1.59, 2.6, -0.06], "Si206": [2.44, 1.56, 1.0], "Si231": [-0.68, -2.68, -1.31], "H180": [-0.68, -2.32, 2.32], "Si225": [0.26, 3.28, 0.86]}, "PBEsol's initial-state changes of the near atoms' lines, with no hole, eV": {"N169 1s": 1.98, "N264 1s": 3.15, "Si199 2p": 0.83, "Si208 2p": 1.03, "N266 1s": 0.77, "N280 1s": 0.63, "N151 1s": 0.5, "N287 1s": 0.17, "Si210 2p": 0.78, "N243 1s": 0.46, "N185 1s": 0.68, "N275 1s": 0.34, "Si206 2p": 0.57, "Si231 2p": 0.39, "Si225 2p": 0.22}}, {"charge": "0", "net_spin_moment_mu_B": 1, "hirshfeld_spins_in_dft's_HSE06": {"N169": 0.69}, "Fermi levels at which our DFT code's HSE06 has it lowest of the charges that stayed at the defect, in eV over the valence edge of Al₀.₂₅Ga₀.₇₅N where that layer comes nearest, in a gap of 3.72 eV": [0.29, 0.9], "place": "3.3 Å into the amorphous Si₃N₄ from interface 1", "atoms_with_a_hole": [{"atom": "N169", "which": "0.0 Å from the defect's centre", "place": "3.3 Å into the amorphous Si₃N₄ from interface 1", "bonds_angstrom": {"Si208": 1.702, "Si199": 1.711}, "bond_angles_degrees": [110], "iao_charge": -0.79, "size_check_eV": 0.0}, {"atom": "Si231", "which": "2.8 Å from the defect's centre", "place": "2.2 Å into the amorphous Si₃N₄ from interface 1", "bonds_angstrom": {"N266": 1.704, "N278": 1.715, "N280": 1.741, "N155": 1.881}, "iao_charge": 1.48, "Si 2p shift, eV": {"HSE06": 0.19, "r²SCAN": 0.15}, "change_eV": {"HSE06": 0.03, "r²SCAN": 0.0}, "size_check_eV": 0.0}, {"atom": "N264", "which": "2.6 Å from the defect's centre", "place": "5.1 Å into the amorphous Si₃N₄ from interface 1", "bonds_angstrom": {"Si199": 1.686, "Si210": 1.792, "Si206": 1.828}, "bond_angles_degrees": [107, 117, 129], "iao_charge": -1.08, "N 1s shift, eV": {"HSE06": 0.11, "r²SCAN": 0.12}, "change_eV": {"HSE06": -0.04, "r²SCAN": -0.06}, "size_check_eV": 0.0}], "near_atoms_angstrom": {"N169": [0.0, 0.0, 0.0], "Si208": [-0.02, 0.32, -1.67], "Si199": [1.45, -0.82, 0.41], "N266": [-0.27, -1.31, -2.19], "N280": [0.91, -2.44, 0.17], "N264": [1.87, -0.04, 1.84], "Si231": [-0.35, -2.56, -1.03], "N243": [-1.1, 1.51, -2.11], "N151": [1.62, 0.93, -2.14], "H152": [2.28, 0.27, -1.72], "N185": [2.86, -0.89, -0.6], "N275": [1.88, 2.5, 0.26], "N287": [0.21, 2.16, 2.35], "H158": [-2.64, -0.88, -1.66], "Si210": [0.85, -0.37, 3.28], "Si206": [2.77, 1.48, 1.4], "H186": [2.76, -1.63, -1.31]}, "PBEsol's initial-state changes of the near atoms' lines, with no hole, eV": {"N169 1s": 0.35, "Si208 2p": -0.08, "Si199 2p": -0.16, "N266 1s": 0.16, "N280 1s": 0.01, "N264 1s": 0.12, "Si231 2p": 0.0, "N243 1s": -0.05, "N151 1s": 0.01, "N185 1s": -0.05, "N275 1s": 0.03, "N287 1s": -0.23, "Si210 2p": 0.03, "Si206 2p": 0.0}}, {"charge": "−1", "net_spin_moment_mu_B": 0, "Fermi levels at which our DFT code's HSE06 has it lowest of the charges that stayed at the defect, in eV over the valence edge of Al₀.₂₅Ga₀.₇₅N where that layer comes nearest, in a gap of 3.72 eV": [0.91, 3.72], "place": "3.2 Å into the amorphous Si₃N₄ from interface 1", "new_bonds_angstrom": {"N169–Si231": 1.8}, "broken_bonds_angstrom": {"N155–Si231": 3.08}, "atoms_with_a_hole": [{"atom": "N169", "which": "0.0 Å from the defect's centre", "place": "3.2 Å into the amorphous Si₃N₄ from interface 1", "bonds_angstrom": {"Si208": 1.707, "Si199": 1.715, "Si231": 1.803}, "bond_angles_degrees": [89, 89, 111], "iao_charge": -1.14, "N 1s shift, eV": {"HSE06": -0.74, "r²SCAN": -0.69, "PBEsol": -0.72}, "parts_of_PBEsol's_shift_eV": {"initial_state": -1.44, "final_state": 0.72}, "change_eV": {"HSE06": -1.0, "r²SCAN": -1.03, "PBEsol": -0.92}, "parts_of_PBEsol's_change_eV": {"initial_state": -0.6, "final_state": -0.32}, "size_check_eV": 0.01}, {"atom": "Si231", "which": "1.8 Å from the defect's centre", "place": "2.6 Å into the amorphous Si₃N₄ from interface 1", "bonds_angstrom": {"N278": 1.698, "N266": 1.722, "N280": 1.755, "N169": 1.803}, "iao_charge": 1.47, "Si 2p shift, eV": {"HSE06": -0.7, "r²SCAN": -0.68, "PBEsol": -0.65}, "parts_of_PBEsol's_shift_eV": {"initial_state": -0.65, "final_state": 0.0}, "change_eV": {"HSE06": -0.86, "r²SCAN": -0.83, "PBEsol": -0.8}, "parts_of_PBEsol's_change_eV": {"initial_state": -0.79, "final_state": -0.01}, "size_check_eV": -0.01}, {"atom": "N264", "which": "2.8 Å from the defect's centre", "place": "5.1 Å into the amorphous Si₃N₄ from interface 1", "bonds_angstrom": {"Si199": 1.68, "Si210": 1.783, "Si206": 1.816}, "bond_angles_degrees": [108, 116, 130], "iao_charge": -1.1, "N 1s shift, eV": {"HSE06": -0.17, "r²SCAN": -0.12, "PBEsol": -0.18}, "parts_of_PBEsol's_shift_eV": {"initial_state": -0.77, "final_state": 0.59}, "change_eV": {"HSE06": -0.31, "r²SCAN": -0.3, "PBEsol": -0.29}, "parts_of_PBEsol's_change_eV": {"initial_state": -0.33, "final_state": 0.04}, "size_check_eV": -0.01}], "near_atoms_angstrom": {"N169": [0.0, 0.0, 0.0], "Si208": [0.05, 0.55, -1.62], "Si199": [1.54, -0.57, 0.5], "Si231": [-0.38, -1.66, -0.6], "N280": [1.03, -2.2, 0.3], "N266": [-0.26, -1.05, -2.21], "N264": [1.98, 0.23, 1.91], "N243": [-1.01, 1.76, -2.05], "N151": [1.7, 1.16, -2.07], "H152": [2.36, 0.5, -1.65], "N185": [2.94, -0.63, -0.54], "H158": [-2.55, -0.59, -1.68], "N278": [-1.78, -2.57, -0.32], "H186": [2.83, -1.38, -1.24], "N275": [1.99, 2.76, 0.3], "N287": [0.32, 2.43, 2.39], "Si210": [0.97, -0.11, 3.33]}, "PBEsol's initial-state changes of the near atoms' lines, with no hole, eV": {"N169 1s": -0.6, "Si208 2p": -0.44, "Si199 2p": -0.41, "Si231 2p": -0.79, "N280 1s": -0.63, "N266 1s": -0.75, "N264 1s": -0.33, "N243 1s": -0.41, "N151 1s": -0.21, "N185 1s": -0.29, "N278 1s": -0.16, "N275 1s": -0.26, "N287 1s": -0.46, "Si210 2p": -0.22}}], "agreement_of_the_functionals_on_the_changes": {"margin": 0.1, "all methods": {"on_each_atom's_sign": {"agree": 6, "disagree": 0, "too_close_to_tell": 2}, "on_each_pair's_order": {"agree": 27, "disagree": 0, "too_close_to_tell": 1}}, "r²SCAN against HSE06": {"on_each_atom's_sign": {"agree": 6, "disagree": 0, "too_close_to_tell": 2}, "on_each_pair's_order": {"agree": 27, "disagree": 0, "too_close_to_tell": 1}, "mean_difference": -0.0475, "mean_absolute_difference_as_percent_of_the_mean_size": 6.7, "mean_absolute_difference_in_changes_between_atoms_as_percent_of_their_mean_size": 5.6}, "PBEsol against HSE06": {"on_each_atom's_sign": {"agree": 6, "disagree": 0}, "on_each_pair's_order": {"agree": 15, "disagree": 0}, "mean_difference": -0.0583, "mean_absolute_difference_as_percent_of_the_mean_size": 9.9, "mean_absolute_difference_in_changes_between_atoms_as_percent_of_their_mean_size": 9.6}}, "median minutes for one hole on 32 CPUs, with each functional starting from the last one's orbitals": {"PBEsol": 5.9, "r²SCAN": 6.0, "HSE06": 44.7}, "run_times": ["single points of the ground state in VASP, in PBEsol, then r²SCAN, then HSE06, 4 runs (291 to 292 atoms): 3,664 to 10,339 s each on 32 vCPUs (AMD EPYC).", "single points with a core hole in VASP, in PBEsol, then r²SCAN, then HSE06, 18 runs (291 to 292 atoms): 2,336 to 6,450 s each on 32 vCPUs (AMD EPYC, Intel Xeon).", "single points with a core hole in VASP, in PBEsol, then r²SCAN (291 atoms): 2,942 s on 32 vCPUs (AMD EPYC)."]}